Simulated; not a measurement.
{"formula": "Ca2DyUO6", "space_group": "R3", "property": "magnetic ground state among collinear orders", "method": {"name": "r²SCAN+U (U = 1 eV on uranium)", "program": "our DFT code", "known_error": "On oxides and halides of Ce and uranium we have tested it on only two measured magnets, which are too few to give its error."}, "notes": ["The moments are spins alone, and a site's is that within a sphere whose radius is about 0.4 of its atom's shortest bond.", "Dy is calculated as trivalent, with its 4f electrons held in the core, so their moment and levels are left out. Its PAW file is pslibrary's, regenerated with an added f projector that was set by agreement with VASP.", "The moments on uranium are the spins alone, without the orbital moment, which opposes the spin and is usually as large or larger. The real moments on uranium, and their order, may be quite different, or they may vanish.", "The ground state's band edges weren't searched for again with spin–orbit coupling, so its gap with that may be too wide. VASP's runs for spin–orbit coupling didn't start from the ground state's filling of the orbitals, and with a U they may have ended in others.", "In our tests on UO₂, CeO₂ and CeF₃, the gap in r²SCAN+U was about 1 to 3 eV too narrow (against the measured gaps in Chen and Kaltsoyannis, J. Phys. Chem. C 126, 11426, 2022; Lukens et al., Chemical Science, 2023; and Itoh et al., Journal of Luminescence, 2009).", "With spin–orbit coupling a gap in r²SCAN+U is usually too narrow, so it needn't be nearer the real one than the gap without.", "The ground state's values with spin–orbit coupling are our DFT code's without it, plus the changes that VASP finds in r²SCAN+U, since our DFT code can't add it with our PAW files that hold 4f electrons in the core."], "caution": "Some of these results are doubtful; see the notes after them.", "values": {"magnetic_order_without_4f_moments": "ferromagnetic", "kind_of_order_is_decided_in_this_method": false, "net_moment_without_4f_moments_μB_per_formula_unit": 1.0, "magnetisation_without_4f_moments_T": 0.079, "site_moments_without_4f_moments_μB": {"U": 0.9}, "with_spin_orbit": {"sizes_of_spin_moments_without_4f_moments_μB": {"U": 0.89}, "net_spin_moment_without_4f_moments_μB_per_formula_unit": 0.95}, "without_it_on_the_same_k_points": {"sizes_of_spin_moments_without_4f_moments_μB": {"U": 0.93}, "net_spin_moment_without_4f_moments_μB_per_formula_unit": 1.0}, "list_of_orders": [{"order": "parallel spins", "energy_meV_per_magnetic_atom": 0}, {"order": "spins opposed in none of the U–U pairs at 5.83 Å and all at 6.02 Å", "energy_meV_per_magnetic_atom": 0.0}, {"order": "spins opposed in 2/3 of the U–U pairs at 5.83 Å and 1/3 at 6.02 Å", "energy_meV_per_magnetic_atom": 0.1}, {"order": "spins opposed in 2/3 of the U–U pairs at 5.83 Å and 2/3 at 6.02 Å", "energy_meV_per_magnetic_atom": 0.3}]}, "structure": {"cell": {"a": 5.826, "c": 14.972}, "sites": [["Ca", "3a", 0, 0, 0], ["Ca", "3a", 0, 0, 0.4963], ["Dy", "3a", 0, 0, 0.2186], ["U", "3a", 0, 0, 0.7141], ["O", "9b", 0.0563, 0.3489, 0.7834], ["O", "9b", 0.0631, 0.6956, 0.2873]], "relaxed_in": "r²SCAN+U (U = 1 eV on uranium)", "starting_structure": "a calculated one from the Alexandria database"}, "ground_state": {"method": "r²SCAN+U", "program": "our DFT code", "energy_above_hull_meV_per_atom": 2}, "notes_on_the_results": {"notes": ["The values with spin–orbit coupling rest on a further run, with no atom moved and the spins started along c. All the others leave it out. That run, and the one without it on the same k-points, are VASP's in r²SCAN+U, since our DFT code can't add it with our PAW files that hold 4f electrons in the core. VASP's hold them there too. A small change in an actinide's spin doesn't show that the coupling matters little.", "By their coarse meshes of k-points, the list's energies can be several meV off.", "The magnetic order is undecided, since the lowest states are too close to rank with confidence. One of them has opposed spins and no net moment, and the values are for another.", "This is the lowest state found from five collinear starts. The list's distances and energies, per U, are from rougher runs with fewer k-points, on the structure relaxed from parallel spins. With the full k-points, and relaxed only where that promised a gain, the best other state lies within 0.1 meV per U of it. The gap depends on the order: in r²SCAN+U and on the same k-points, another state, with opposed spins and no net moment, has a gap that is 0.09 eV wider. The list leaves out the state without moments, which lies at +864.", "The electrons with a U may settle in several states, and this is the lowest that a search found in this cell."]}}